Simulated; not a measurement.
{"formula": "La2AgAl", "space_group": "Pmm2", "property": "plasma frequency and Fermi velocity", "method": {"name": "r²SCAN", "program": "The DFT code and BoltzTraP2 26.3.1", "known_error": "In our tests on 28 metals, its plasma frequencies missed the measured ones by 13% in the median and were mostly too high, most of all in the magnets Fe and FeSn, at 1.7 and 2.6 times the measured."}, "notes": ["BoltzTraP2 interpolated the bands from 798 irreducible k-points. The sums over the Fermi surface are at 300 K, without spin–orbit coupling. The plasma frequency is Drude's, unscreened. All electrons are taken to have one mean free path λ, which isn't calculated. Correlations that make electrons heavier are left out."], "caution": "The crystal's structure or ground state is in some doubt; see the notes after the results.", "structure": {"cell": {"a": 3.76, "b": 5.061, "c": 5.606}, "sites": [["La", "1a", 0, 0, 0], ["La", "1b", 0, 0.5, 0.3823], ["Ag", "1c", 0.5, 0, 0.5422], ["Al", "1d", 0.5, 0.5, 0.8592]], "relaxed_in": "r²SCAN", "starting_structure": "a calculated one from the Alexandria database"}, "values": {"plasma_frequency_eV": 2.98, "rms_fermi_velocity_1e5_m_per_s": 3.35, "resistivity_times_mean_free_path_1e-16_ohm_m2": 20.1, "lowest_plasma_frequency_eV": 2.36, "highest_plasma_frequency_eV": 3.63, "resistivity_times_mean_free_path_along_best_axis_1e-16_ohm_m2": 14.9, "resistivity_times_mean_free_path_along_worst_axis_1e-16_ohm_m2": 28.3}, "ground_state": {"method": "r²SCAN", "program": "dft", "energy_above_hull_meV_per_atom": 47, "magnetic_order": "none"}, "notes_on_the_results": {"notes": ["The plasma frequency is 3.63 eV along a, 2.79 along c and 2.36 along b, with a root mean square of 2.98. On their own k-mesh, these sums have 0.80 states per eV and atom at the Fermi level.", "The resistivity times λ is 14.9 × 10⁻¹⁶ Ω m² along a, 21.3 along c and 28.3 along b, with a harmonic mean of 20.1.", "The remaining notes are on the crystal's structure and ground state.", "Another structure of this formula, one from Alexandria in space group P4/mmm, lies 14 meV per atom below the crystal."]}, "run_times": {"this_property": ["r²SCAN single point with band energies, 4 runs (4 atoms, 420 k-points): from 25 s (bands at 125 k-points) to 39 s (bands at 320 k-points) on 4 vCPUs (Intel Xeon), summing to 2.2 min.", "r²SCAN single point with band energies (4 atoms, 420 k-points, bands at 798 k-points): 8 s on 16 vCPUs (AMD EPYC).", "BoltzTraP2, band interpolation and Boltzmann transport, 3 runs (4 atoms, 4 bands): from 3 s (125 irreducible k-points) to 5 s (798 irreducible k-points) on 4 vCPUs (Intel Xeon), summing to 11 s.", "Together these used 12 vCPU-minutes."]}}